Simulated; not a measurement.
{"material": "amorphous Al₂O₃", "defect": "Si in place of O", "method": "These results are calculated by density functional theory, in the hybrid HSE06 unless a key names another functional. The film is modelled by 6 periodic cells, with no surface, which were chosen from 8 for a low energy and a wide gap. First the learned potential PET-MAD-S 1.6 quenched them from the melt at about 60 K/ps, with springs to keep hot anions from pairing. r²SCAN then aged each by keeping whichever of over 100 local disturbances lowered it, and r²SCAN+rVV10 relaxed it to zero stress. Plain r²SCAN then relaxed its atoms once more. Each site is a random O atom of a cell. The film only relaxes about the defect, and isn't melted or annealed with it, so an impurity that was there during growth may be bonded otherwise. Our plane-wave PAW DFT code relaxed each charge at fixed volume and spin, first in r²SCAN (500 eV) from distorted starts and from the neighbouring charges' structures, and then in HSE06 (450 eV) from the best of those, at the k-point (¼, ¼, ¼), with Γ too for the band edges. Spin–orbit coupling and zero-point motion are left out. Charged cells have Kumagai and Oba's correction, and vertical levels that of Gake et al., both in our own code, with the film's dielectric constants from perturbation theory in r²SCAN, at Γ in one to three of its cells.", "known_error": "In our tests, mostly on vacancies, H and main-group guests in oxides and nitrides, a site's thermodynamic level in HSE06 moved by 0.05 eV in VASP at the same structures (root mean square), by 0.2 in a cell four times as large, and by 0.2 with 60% more starts, which moved a mean of six sites by 0.1. Most hardly moved, and a few by 1 eV or more. Those starts moved HSE06's vertical levels by 0.4 eV, and formation energies in both HSE06 and r²SCAN by 0.2, apart from two sites in Si₃N₄. Where we compared them, HSE06's gaps of such cells lay from about 1.5 eV under measured ones (SiO₂ and AlN) to about 1 over (Nb₂O₅), so whether a level near an edge is in a real film's gap isn't settled.", "check_against_measurements": "In HSE06, eleven vertical levels in amorphous oxides were 0.9 eV from measured absorption, photoemission and detrapping energies (root mean square), which misses our bar of 0.6, though an absorption also has the attraction that these leave out. The error in a change was 1.2 eV, against 2.1 for predicting none. HSE06's thermodynamic levels in two silicate glasses failed against redox potentials in melts: under 80% of pairs were in order, and changes were worse than predicting none. A melt compensates each charge and these cells don't, and the errors follow the defect's charge, by about 1 eV for each unit.", "definitions": "A level is the Fermi level at which two relaxed charges are equal in energy, whatever barrier lies between them. A vertical level keeps the atoms of its first charge, and has no attraction between electron and hole. Each method's edges are its own highest filled and lowest empty levels of the same cell with nothing added. They can be tail states, and they and the film's own traps can lie on the miscoordinated atoms that a fast quench leaves. U is the level at which a charge gains an electron less that at which it loses one. It is given only at sites where every carrier is on or beside the defect, so its mean needn't be the difference of the mean levels. A carrier counts as spread if under about half of it lies in a sphere of 15 atoms' volume. So small a cell can't hold a shallow, hydrogen-like state. A state with no unpaired electron is spin-restricted. Each method has its own state of each charge, which is the lowest that it found, except that one with a spread carrier has to be 0.7 eV lower to count, and one with a carrier trapped elsewhere 0.5 eV. Charges that weren't tried can be lower, as the film itself can trap further carriers. A bond is any contact within 0.45 Å of the covalent radii's sum that no third atom bridges at over 80°. Formation energies have the Fermi level at the method's own valence edge, and exchange atoms with Si and O₂ molecules. They leave out what the glass itself gained, where undoing the defect shows a gain.", "charges_tried": ["+2", "+1", "0", "−1", "−2"], "sites": 6, "levels": [{"charges": "+2/+1", "above_valence_edge_in_hse06_ev": {"mean": 3.82, "standard_deviation": 0.36, "sites": 6}, "below_conduction_edge_in_hse06_ev": {"mean": 1.64, "standard_deviation": 0.3, "sites": 6}, "above_valence_edge_by_site_in_hse06_ev": [4.11, 3.98, 4.13, 3.34, 3.99, 3.37], "above_valence_edge_in_r2scan_ev": {"mean": 2.85, "standard_deviation": 0.32, "sites": 6}}, {"charges": "+1/0", "above_valence_edge_in_hse06_ev": {"mean": 3.54, "standard_deviation": 0.44, "sites": 6}, "below_conduction_edge_in_hse06_ev": {"mean": 1.92, "standard_deviation": 0.35, "sites": 6}, "above_valence_edge_by_site_in_hse06_ev": [4.22, 3.38, 3.51, 3.65, 3.62, 2.86], "above_valence_edge_in_r2scan_ev": {"mean": 2.75, "standard_deviation": 0.44, "sites": 6}}, {"charges": "0/−1", "above_valence_edge_in_hse06_ev": {"mean": 5.11, "standard_deviation": 0.2, "sites": 6}, "below_conduction_edge_in_hse06_ev": {"mean": 0.36, "standard_deviation": 0.18, "sites": 6}, "above_valence_edge_by_site_in_hse06_ev": [5.42, 4.92, 5.12, 5.15, 4.86, 5.16], "above_valence_edge_in_r2scan_ev": {"mean": 4.16, "standard_deviation": 0.21, "sites": 6}, "notes_on_hse06": ["At 1 of the 6 sites the spin changes on the atoms beside the Si, and hardly on the Si itself."]}, {"charges": "−1/−2", "above_valence_edge_in_hse06_ev": {"mean": 4.45, "standard_deviation": 0.3, "sites": 6}, "below_conduction_edge_in_hse06_ev": {"mean": 1.01, "standard_deviation": 0.22, "sites": 6}, "above_valence_edge_by_site_in_hse06_ev": [4.62, 4.88, 4.33, 4.57, 4.29, 4.02], "above_valence_edge_in_r2scan_ev": {"mean": 3.67, "standard_deviation": 0.33, "sites": 6}, "notes_on_hse06": ["At 1 of the 6 sites the spin changes on the atoms beside the Si, and hardly on the Si itself."]}, {"charges": "+2/0", "above_valence_edge_in_hse06_ev": {"mean": 3.68, "standard_deviation": 0.35, "sites": 6}, "below_conduction_edge_in_hse06_ev": {"mean": 1.78, "standard_deviation": 0.26, "sites": 6}, "above_valence_edge_by_site_in_hse06_ev": [4.16, 3.68, 3.82, 3.5, 3.8, 3.12], "above_valence_edge_in_r2scan_ev": {"mean": 2.8, "standard_deviation": 0.33, "sites": 6}}, {"charges": "0/−2", "above_valence_edge_in_hse06_ev": {"mean": 4.78, "standard_deviation": 0.18, "sites": 6}, "below_conduction_edge_in_hse06_ev": {"mean": 0.68, "standard_deviation": 0.08, "sites": 6}, "above_valence_edge_by_site_in_hse06_ev": [5.02, 4.9, 4.72, 4.86, 4.58, 4.59], "above_valence_edge_in_r2scan_ev": {"mean": 3.92, "standard_deviation": 0.21, "sites": 6}}], "vertical_levels": [{"from_charge": "+1", "to_charge": "+2", "above_valence_edge_in_hse06_ev": {"mean": 1.51, "standard_deviation": 0.57, "sites": 6}, "below_conduction_edge_in_hse06_ev": {"mean": 3.95, "standard_deviation": 0.52, "sites": 6}, "above_valence_edge_by_site_in_hse06_ev": [2.07, 1.16, 1.67, 1.55, 2.05, 0.58]}, {"from_charge": "+1", "to_charge": "0", "above_valence_edge_in_hse06_ev": {"mean": 4.98, "standard_deviation": 0.56, "sites": 6}, "below_conduction_edge_in_hse06_ev": {"mean": 0.48, "standard_deviation": 0.51, "sites": 6}, "above_valence_edge_by_site_in_hse06_ev": [5.58, 4.81, 4.89, 5.02, 5.54, 4.06], "notes_on_hse06": ["At 1 of the 6 sites it lies within the conduction band."]}, {"from_charge": "0", "to_charge": "+1", "above_valence_edge_in_hse06_ev": {"mean": 1.93, "standard_deviation": 0.47, "sites": 6}, "below_conduction_edge_in_hse06_ev": {"mean": 3.53, "standard_deviation": 0.37, "sites": 6}, "above_valence_edge_by_site_in_hse06_ev": [2.39, 1.96, 2.18, 2.24, 1.09, 1.74]}, {"from_charge": "0", "to_charge": "−1", "above_valence_edge_in_hse06_ev": {"mean": 6.3, "standard_deviation": 0.22, "sites": 2}, "below_conduction_edge_in_hse06_ev": {"mean": -0.86, "standard_deviation": 0.05, "sites": 2}, "above_valence_edge_by_site_in_hse06_ev": [null, 6.45, null, null, 6.14, null], "notes_on_hse06": ["At 4 of the 6 sites there is no value, as a carrier lay away from the defect, the orbital nearest the gap wasn't the defect's, the changed state wasn't found on it, or a calculation failed. The mean leaves such sites out.", "At 2 of the 6 sites it lies within the conduction band."]}, {"from_charge": "−1", "to_charge": "0", "above_valence_edge_in_hse06_ev": {"mean": 3.3, "standard_deviation": 0.52, "sites": 6}, "below_conduction_edge_in_hse06_ev": {"mean": 2.16, "standard_deviation": 0.41, "sites": 6}, "above_valence_edge_by_site_in_hse06_ev": [3.63, 3.48, 3.52, 3.83, 2.5, 2.83]}, {"from_charge": "−1", "to_charge": "−2", "above_valence_edge_in_hse06_ev": {"mean": 6.21, "standard_deviation": 0.56, "sites": 5}, "below_conduction_edge_in_hse06_ev": {"mean": -0.74, "standard_deviation": 0.4, "sites": 5}, "above_valence_edge_by_site_in_hse06_ev": [6.68, 6.74, 6.39, null, 5.67, 5.56], "notes_on_hse06": ["At 5 of the 6 sites it lies within the conduction band.", "At 1 of the 6 sites there is no value, as a carrier lay away from the defect, the orbital nearest the gap wasn't the defect's, the changed state wasn't found on it, or a calculation failed. The mean leaves such sites out."]}, {"from_charge": "−2", "to_charge": "−1", "above_valence_edge_in_hse06_ev": {"mean": 2.8, "standard_deviation": 0.24, "sites": 6}, "below_conduction_edge_in_hse06_ev": {"mean": 2.66, "standard_deviation": 0.22, "sites": 6}, "above_valence_edge_by_site_in_hse06_ev": [2.85, 2.99, 2.71, 2.94, 2.96, 2.35]}], "u_by_charge_in_hse06_ev": {"+1": {"mean": -0.28, "standard_deviation": 0.39, "sites": 6}, "0": {"mean": 1.56, "standard_deviation": 0.39, "sites": 6}, "−1": {"mean": -0.65, "standard_deviation": 0.37, "sites": 6}}, "states_in_hse06": [{"charge": "+2", "sites_by_where_its_carriers_lie": {"on or beside the defect": 6}, "sites_where_it_is_the_lowest_of_the_charges_tried_somewhere_in_the_gap": 6, "sites_by_unpaired_electrons": {"0": 6}, "sites_with_a_new_bond_between_anions": {"O–Si": 6}, "bonds_of_the_added_Si": {"O": {"mean_number": 2.2, "mean_length_angstrom": 1.79}, "Al": {"mean_number": 2.0, "mean_length_angstrom": 2.42}}, "formation_energy_in_r2scan_ev": {"mean": 3.38, "standard_deviation": 0.63, "sites": 6}}, {"charge": "+1", "sites_by_where_its_carriers_lie": {"on or beside the defect": 6}, "sites_where_it_is_the_lowest_of_the_charges_tried_somewhere_in_the_gap": 2, "sites_by_unpaired_electrons": {"1": 6}, "sites_by_element_with_most_spin": {"Si": 6}, "sites_with_a_new_bond_between_anions": {"O–Si": 6}, "spin_on_the_added_Si_where_the_state_has_unpaired_electrons": {"mean": 0.54, "standard_deviation": 0.05, "sites": 6}, "bonds_of_the_added_Si": {"Al": {"mean_number": 2.5, "mean_length_angstrom": 2.5}, "O": {"mean_number": 1.0, "mean_length_angstrom": 1.75}}, "formation_energy_in_r2scan_ev": {"mean": 6.23, "standard_deviation": 0.53, "sites": 6}}, {"charge": "0", "sites_by_where_its_carriers_lie": {"on or beside the defect": 6}, "sites_where_it_is_the_lowest_of_the_charges_tried_somewhere_in_the_gap": 6, "sites_by_unpaired_electrons": {"0": 6}, "sites_with_a_new_bond_between_anions": {"O–Si": 5}, "bonds_of_the_added_Si": {"Al": {"mean_number": 2.8, "mean_length_angstrom": 2.43}, "O": {"mean_number": 1.0, "mean_length_angstrom": 1.85}}, "formation_energy_in_r2scan_ev": {"mean": 8.98, "standard_deviation": 0.38, "sites": 6}}, {"charge": "−1", "sites_by_where_its_carriers_lie": {"on or beside the defect": 6}, "sites_where_it_is_the_lowest_of_the_charges_tried_somewhere_in_the_gap": 0, "sites_by_unpaired_electrons": {"1": 6}, "sites_by_element_with_most_spin": {"Si": 5, "Al": 1}, "sites_with_a_new_bond_between_anions": {"O–Si": 2}, "spin_on_the_added_Si_where_the_state_has_unpaired_electrons": {"mean": 0.38, "standard_deviation": 0.2, "sites": 6}, "bonds_of_the_added_Si": {"Al": {"mean_number": 3.3, "mean_length_angstrom": 2.44}, "O": {"mean_number": 0.5, "mean_length_angstrom": 1.87}}, "formation_energy_in_r2scan_ev": {"mean": 13.14, "standard_deviation": 0.35, "sites": 6}}, {"charge": "−2", "sites_where_it_is_the_lowest_of_the_charges_tried_somewhere_in_the_gap": 6, "sites_by_unpaired_electrons": {"0": 6}, "bonds_of_the_added_Si": {"Al": {"mean_number": 4.8, "mean_length_angstrom": 2.44}}, "formation_energy_in_r2scan_ev": {"mean": 16.81, "standard_deviation": 0.41, "sites": 6}}], "film": {"cells": 6, "atoms_in_a_cell": {"Al": 44, "O": 66}, "atoms_of_all_its_cells_by_number_of_bonds_in_r2scan": {"Al": {"4": 123, "5": 122, "6": 19}, "O": {"2": 13, "3": 342, "4": 41}}, "density_in_r2scan_rvv10_g_per_cm3": 3.18, "static_dielectric_constant_in_r2scan": 7.95, "electronic_dielectric_constant_in_r2scan": 2.79, "gap_in_hse06_ev": 5.46, "gap_in_r2scan_ev": 4.36, "cells_found_to_trap_one_hole_stably_with_nothing_added_in_hse06": "6 of 6", "level_of_that_hole_above_valence_edge_in_hse06_ev": {"mean": 0.62, "standard_deviation": 0.25, "sites": 6}, "cells_found_to_trap_one_electron_stably_with_nothing_added_in_hse06": "0 of 6"}, "run_times": ["a batch of r²SCAN relaxations in our DFT code, 199 runs (110 atoms): 11 to 476 s each on 16 vCPUs (AMD EPYC, Intel Xeon).", "a batch of r²SCAN single points in our DFT code, 6 runs (110 atoms): 9 to 12 s each on 16 vCPUs (AMD EPYC).", "a batch of HSE06 relaxations in our DFT code, 43 runs (2 to 110 atoms): 22 to 559 s each on 16 vCPUs (AMD EPYC).", "a batch of HSE06 single points in our DFT code, 12 runs (110 atoms): 19 to 654 s each on 16 vCPUs (AMD EPYC)."]}